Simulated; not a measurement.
{"formula": "La2Ni5Cu12", "space_group": "R-3m", "property": "relaxed structure and formation energy", "method": {"name": "r²SCAN", "program": "dft", "known_error": "On magnetic metals in our tests, it missed measured formation enthalpies by 0.08 eV per atom and volumes by 2% on average. Its competing phases and elements may have used any of our builds. Put on one zero, their energies agreed within 0.13 meV per atom in nine of ten, but about one magnetic run in fifty ended in another state."}, "notes": ["A learned potential took the relaxation's first steps, and DFT finished it. No distortion of lower symmetry was looked for, except any that an order of spins or orbitals brings, so the crystal may be unstable against one.", "The hull is built from a list of measured and predicted phases of these elements, in the same method. Most of those were relaxed by a learned potential and then loosely by DFT, which in a few left the potential's cell as it was.", "In our tests the cohesive energies of 22 transition metals missed by 0.4 eV per atom on average, and a compound carries its elements' errors in proportion.", "The states at the Fermi level are averaged over about 0.1 eV.", "A label such as Ni1 counts that element's sites, in the structure's order.", "The formation energy is relative to double hcp La, ferromagnetic fcc Ni and fcc Cu.", "Our list of phases has no other structure of this formula, so none was compared."], "caution": "Some of these results are doubtful; see the notes after them.", "structure": {"cell": {"a": 8.505, "c": 12.346}, "sites": [["La", "6c", 0, 0, 0.3313], ["Ni", "6c", 0, 0, 0.0971], ["Ni", "9d", 0.5, 0, 0.5], ["Cu", "18f", 0.2858, 0, 0], ["Cu", "18h", 0.1642, 0.8358, 0.1767]], "relaxed_in": "r²SCAN", "before_relaxation": {"source": "a calculated one from the Alexandria database", "space_group": "R-3m", "cell": {"a": 8.601, "c": 12.447}, "sites": [["La", "6c", 0, 0, 0.3306], ["Ni", "6c", 0, 0, 0.0984], ["Ni", "9d", 0.5, 0, 0.5], ["Cu", "18f", 0.2875, 0, 0], ["Cu", "18h", 0.1645, 0.8355, 0.1777]]}}, "values": {"formation_energy_eV_per_atom": -0.113, "energy_above_hull_meV_per_atom": 27, "cohesive_energy_eV_per_atom": 4.21, "band_gap_eV": 0.0, "states_at_fermi_level_per_eV_per_atom": 0.44, "unenhanced_sommerfeld_coefficient_mJ_per_K2_per_mol_of_atoms": 1.04, "density_g_per_cm3": 8.59, "volume_Å3_per_atom": 13.57, "magnetic_order": "ferromagnetic", "kind_of_order_is_decided_in_this_method": true, "net_moment_μB_per_formula_unit": 0.91, "dimensions_of_bonding": 3, "is_polar": false, "nearest_neighbours_Å": {"Ni–Ni": 2.4, "Ni–Cu": 2.42, "La–Ni": 2.89}, "neighbours": {"La": "4 Ni (1 at 2.89 and 3 at 3.19 Å) and 15 Cu at 3.06 to 3.33 Å", "Ni1": "4 Ni (1 at 2.40 and 3 at 2.60 Å), 9 Cu (3 at 2.61 and 6 at 2.71 Å) and 1 La at 2.89 Å", "Ni2": "8 Cu (4 at 2.42 and 4 at 2.44 Å), 2 Ni at 2.60 Å and 2 La at 3.19 Å [icosahedron]", "Cu1": "4 Ni (2 at 2.42 and 2 at 2.71 Å), 6 Cu (2 at 2.43, 2 at 2.52 and 2 at 2.66 Å) and 2 La at 3.06 Å [distorted icosahedron]", "Cu2": "3 Ni (2 at 2.44 and 1 at 2.61 Å), 6 Cu (2 at 2.50, 2 at 2.52 and 2 at 2.66 Å) and 3 La (1 at 3.08, 1 at 3.17 and 1 at 3.33 Å) [distorted icosahedron]"}, "lowest_mixture_of_other_formulas": [{"formula": "LaNiCu12", "space_group": "Fm-3c", "share_of_atoms": 0.645, "formation_energy_eV_per_atom": -0.094, "structure_is_by_analogy": true}, {"formula": "La2Ni5Cu5", "space_group": "Pmmm", "share_of_atoms": 0.19, "formation_energy_eV_per_atom": -0.212, "structure_is_from": "the Materials Project"}, {"formula": "LaNi5", "space_group": "P6/mmm", "share_of_atoms": 0.166, "formation_energy_eV_per_atom": -0.235, "structure_is_from": "the Materials Project"}], "energy_above_that_mixture_meV_per_atom": 27}, "notes_on_the_results": {"notes": ["The relaxed crystal is itself among the listed phases, one from Alexandria.", "DFT often gives a metal weak moments that the real one lacks, so this one's may not be real."]}, "run_times": {"relaxation_and_ground_state": ["The learned potential PET-OMat, first guess at the structure, which DFT may not use (19 atoms): 8 s on 4 vCPUs (Intel Xeon).", "r²SCAN single point, 5 runs (spin-polarised): from 5 s (19 atoms, 50 k-points) to 1.7 min (38 atoms, 200 k-points) on 16 vCPUs, summing to 3.8 min.", "r²SCAN single point, 3 runs (19 atoms, light settings): from 18 s (112 k-points) to 50 s (128 k-points, spin-polarised) on 4 vCPUs (Intel Xeon), summing to 97 s.", "r²SCAN relaxation (19 atoms, 175 k-points, spin-polarised, 5 steps): 25 s on 16 vCPUs (AMD EPYC).", "r²SCAN single point, 2 runs (spin-polarised, light settings): 9.1 min (19 atoms, 112 k-points) and 24 min (38 atoms, 64 k-points) on 4 vCPUs (Intel Xeon).", "r²SCAN single point, 3 runs (38 atoms, spin-polarised, light settings): from 86 s to 4.1 min (both of those: 4×4×4 k-mesh) on 16 vCPUs, summing to 8.1 min.", "r²SCAN single point with band energies (19 atoms, 400 k-points, bands at 110 k-points, spin-polarised): 47 s on 16 vCPUs (AMD EPYC).", "Together these used 5.8 vCPU-hours."]}}